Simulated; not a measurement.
{"formula": "Ca2CdBr6", "space_group": "C2/m", "property": "band gap", "method": {"name": "HSE06, without phonons or spin–orbit coupling, but for the values that name the coupling", "program": "dft"}, "structure": {"cell": {"a": 14.457, "b": 4.135, "c": 9.541, "beta": 101.88}, "sites": [["Ca", "4i", 0.335, 0, 0.6711], ["Cd", "2a", 0, 0, 0], ["Br", "4i", 0.0233, 0, 0.2972], ["Br", "4i", 0.3062, 0, 0.3619], ["Br", "4i", 0.366, 0, 0.9802]], "relaxed_in": "r²SCAN+rVV10", "starting_structure": "a calculated one from the Alexandria database"}, "values": {"band_gap_eV": 4.37, "gap_type": "direct", "valence_top_at": "Γ", "conduction_bottom_at": "Γ", "least_direct_gap_eV": 4.37, "band_gap_with_spin_orbit_eV": 4.27}, "ground_state": {"method": "r²SCAN+rVV10", "program": "dft", "energy_above_hull_meV_per_atom": 10, "band_gap_eV": 3.7, "magnetic_order": "none"}, "notes_on_the_results": {"notes": ["The gap with spin–orbit coupling is HSE06's, less the 0.10 eV that the coupling takes from the gap in r²SCAN on this structure."], "on_the_method": {"known_error": "In our tests on ten ionic halides to which it gave 4 to 6 eV, HSE06 was 1.1 to 2.6 eV narrower than the measured band gap."}}, "run_times": {"this_property": ["HSE06 single point with band energies (9 atoms, 25 k-points, bands at 6 k-points): 12 s on 16 vCPUs (Intel Xeon).", "r²SCAN single point, 2 runs (9 atoms): 8 s (36 k-points) and 12 s (144 k-points) on 4 vCPUs (Intel Xeon).", "r²SCAN single point with band energies (9 atoms, 36 k-points, bands at 85 k-points): 6 s on 16 vCPUs (Intel Xeon).", "r²SCAN single point with band energies (9 atoms, 36 k-points, bands at 13 k-points): 10 s on 4 vCPUs (Intel Xeon).", "r²SCAN+SOC single point with band energies (9 atoms, 36 k-points, with a search for the band edges over many further k-points): 9 s on 16 vCPUs (Intel Xeon).", "Together these used 9.2 vCPU-minutes.", "Of these, the runs added for a study of the band edges with spin–orbit coupling (methods run: r²SCAN, r²SCAN+SOC) used 6.0 vCPU-minutes.", "A calculation may also rest on runs that weren't added for it."]}}